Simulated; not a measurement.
{"formula": "Sr2ZrGeO6", "space_group": "Fm-3m", "property": "relaxed structure and formation energy", "method": {"name": "r²SCAN", "program": "dft", "known_error": "On oxides and halides in our tests, it missed measured formation enthalpies by 0.07 eV per atom and volumes by 1% on average. Its competing phases and elements may have used any of our builds. Put on one zero, their energies agreed within 0.13 meV per atom in nine of ten, but about one magnetic run in fifty ended in another state."}, "notes": ["The hull is built from a list of measured and predicted phases of these elements, in the same method. Most of those were relaxed by a learned potential and then loosely by DFT, which in a few left the potential's cell as it was.", "In our tests the cohesive energies of 22 transition metals missed by 0.4 eV per atom on average, and a compound carries its elements' errors in proportion.", "Our list of phases has no other structure of this formula, so none was compared.", "The relaxed crystal is itself among the listed phases, one from the Materials Project.", "The gap in r²SCAN is typically 20 to 30% too narrow, by our tests."], "caution": "Some of these results are doubtful; see the notes after them.", "values": {"formation_energy_eV_per_atom": -3.052, "energy_above_hull_meV_per_atom": 5, "cohesive_energy_eV_per_atom": 6.07, "band_gap_eV": 4.84, "gap_is_direct": true, "least_direct_gap_eV": 4.84, "density_g_per_cm3": 5.81, "volume_Å3_per_atom": 12.45, "magnetic_order": "none", "dimensions_of_bonding": 3, "is_polar": false, "nearest_neighbours_Å": {"Ge–O": 1.89, "Zr–O": 2.07, "Sr–O": 2.8}, "neighbours": {"Sr": "12 O at 2.80 Å [SrO₁₂ cuboctahedron]", "Zr": "6 O at 2.07 Å [ZrO₆ octahedron]", "Ge": "6 O at 1.89 Å [GeO₆ octahedron]", "O": "1 Ge at 1.89 Å, 1 Zr at 2.07 Å (Ge–O–Zr 180°) and 4 Sr at 2.80 Å"}, "shortest_distances_of_other_pairs_Å": {"Sr–Zr": 3.43, "Sr–Ge": 3.43, "Sr–Sr": 3.96, "Zr–Ge": 3.96}, "lowest_mixture_of_other_formulas": [{"formula": "SrGeO3", "space_group": "P-1", "share_of_atoms": 0.5, "formation_energy_eV_per_atom": -2.521, "structure_is_from": "the Materials Project"}, {"formula": "SrZrO3", "space_group": "Pnma", "share_of_atoms": 0.5, "formation_energy_eV_per_atom": -3.592, "structure_is_from": "the Materials Project"}], "energy_above_that_mixture_meV_per_atom": 5}, "structure": {"cell": {"a": 7.925}, "sites": [["Sr", "8c", 0.25, 0.25, 0.25], ["Zr", "4a", 0, 0, 0], ["Ge", "4b", 0.5, 0.5, 0.5], ["O", "24e", 0.2611, 0, 0]], "relaxed_in": "r²SCAN", "before_relaxation": {"source": "a calculated one from the Materials Project", "space_group": "Fm-3m", "cell": {"a": 8.026}, "sites": [["Sr", "8c", 0.25, 0.25, 0.25], ["Zr", "4a", 0, 0, 0], ["Ge", "4b", 0.5, 0.5, 0.5], ["O", "24e", 0.2608, 0, 0]]}}, "notes_on_the_results": {"notes": ["A learned potential took the relaxation's first steps, and DFT finished it. Its relaxation looked for no distortion of lower symmetry, except any that an order of spins or orbitals brings. A separate calculation of its harmonic phonons, in the same method, gave an imaginary mode. That may mean that the crystal would distort at 0 K. These values are for the structure as given.", "Through its 12 O, Sr shares faces with 6 Sr, 4 Zr and 4 Ge, and corners with 12 Sr. Through its 6 O, Zr shares faces with 8 Sr, and corners with 6 Ge. Through its 6 O, Ge shares faces with 8 Sr, and corners with 6 Zr.", "The formation energy is relative to fcc Sr (ferromagnetic in r²SCAN, unlike the real metal; the moments lower that metal by about 8 meV per Sr atom), ω-Zr (lower in r²SCAN than its usual form), diamond Ge and O₂ molecules.", "No moments survive from a start with parallel spins.", "The band gap is direct, at Γ."]}, "run_times": {"relaxation_and_ground_state": ["The learned potential PET-MAD, first guess at the structure, which DFT may not use (10 atoms): 14 s on 4 vCPUs (AMD EPYC).", "r²SCAN single point, 2 runs (10 atoms): 7 s (4×4×4 k-mesh, spin-polarised) and 7 s (7×7×7 k-mesh) on 4 vCPUs (AMD EPYC).", "r²SCAN relaxation (10 atoms, 4×4×4 k-mesh, 2 steps): 8 s on 4 vCPUs (AMD EPYC).", "r²SCAN single point with band energies, 2 runs (10 atoms, 4×4×4 k-mesh): 5 s (bands at 2 k-points) and 7 s (bands at 32 k-points) on 4 vCPUs (AMD EPYC).", "Together these used 3.2 vCPU-minutes."]}}